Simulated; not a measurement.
{"formula": "C12H6N4O2Zn", "space_group": "Pc", "property": "refractive index and optical absorption", "method": {"name": "r²SCAN+rVV10 by independent particles, moved to HSE06's gap, without excitons, local fields, phonons or spin–orbit coupling", "program": "dft", "known_error": "In our tests on 54 crystals with direct gaps over 1.2 eV, it missed the refractive index measured below the gap by 3% on average, while Abbe numbers were about a quarter too high, and absorption near the edge was often only half the measured."}, "notes": ["Local fields, which are strong in a molecule or a molecular ion, would lower the index most along its bonds, and can halve the birefringence, though they hardly changed a carbonate's.", "The onsets share the error of HSE06's gap. In our tests on 150 semiconductors to which it gave 1 to 4 eV, HSE06 missed the measured gap by 0.3 eV on average, and was up to about 1 eV too narrow in ionic ones.", "Coordinates of k are in the reciprocal axes of the conventional cell.", "The remaining notes are on the crystal's structure and ground state.", "The gap in r²SCAN+rVV10 is typically 20 to 30% too narrow, by our tests."], "values": {"refractive_index_at_long_wavelengths": 1.92, "electronic_permittivity": 3.7, "refractive_index_at_589_nm": 2.03, "refractive_index_at_589_nm_by_polarisation": {"at 48° from a": 1.58, "at 38° from c": 2.06, "along b": 2.37}, "birefringence_at_long_wavelengths": 0.641, "birefringence_at_589_nm": 0.795, "abbe_number": 10, "onset_of_direct_absorption_at_1_per_μm_eV": 3.14, "onset_above_band_gap_eV": 0.05, "onset_of_direct_absorption_at_10_per_μm_eV": 3.39, "direct_absorption_at_589_nm_per_μm": 0, "efficiency_of_an_ideal_solar_cell_0.5_μm_thick_by_direct_absorption_percent": 3.1}, "structure": {"cell": {"a": 4.766, "b": 10.628, "c": 10.413, "beta": 100.11}, "sites": [["Zn", "2a", -0.0048, 0.1453, -0.0009], ["C", "2a", 0.0223, 0.041, 0.7297], ["C", "2a", 0.0879, 0.7317, 0.2223], ["C", "2a", 0.1439, 0.5015, 0.2208], ["C", "2a", 0.1538, 0.1503, 0.6805], ["C", "2a", 0.2046, 0.3774, 0.6764], ["C", "2a", 0.2509, 0.3965, 0.1707], ["C", "2a", 0.3404, 0.1382, 0.5892], ["C", "2a", 0.3864, 0.6348, 0.0817], ["C", "2a", 0.4247, 0.4079, 0.0743], ["C", "2a", 0.4509, 0.2434, 0.5403], ["C", "2a", 0.4966, 0.475, 0.5332], ["C", "2a", 0.5352, 0.2932, 0.0195], ["O", "2a", 0.398, 0.1908, 0.0115], ["O", "2a", 0.7757, 0.301, 0.9837], ["N", "2a", 0.8126, 0.0776, 0.3524], ["N", "2a", 0.83, 0.1407, 0.2488], ["N", "2a", 0.9311, 0.0364, 0.8442], ["N", "2a", 0.9605, 0.0691, 0.1692], ["H", "2a", 0.0107, 0.4934, 0.2949], ["H", "2a", 0.2059, 0.3041, 0.2061], ["H", "2a", 0.3986, 0.0457, 0.5583], ["H", "2a", 0.5924, 0.233, 0.4701], ["H", "2a", 0.6355, 0.4672, 0.4616], ["H", "2a", 0.9368, 0.2796, 0.788]], "relaxed_in": "r²SCAN+rVV10", "starting_structure": "a measured one from the Crystallography Open Database"}, "ground_state": {"method": "r²SCAN+rVV10", "program": "dft", "energy_above_hull_meV_per_atom": 232, "magnetic_order": "none"}, "notes_on_the_results": {"notes": ["Every transition is moved up by 0.63 eV, which makes the least direct gap 3.12 eV, as in HSE06. The band gap in HSE06 is 3.09 eV, and without phonons nothing is absorbed between the two.", "The transition across r²SCAN+rVV10's least direct gap, at the zone-boundary point k = (0.5, 0.5, 0), is weak: its Kane energy 2|p|²/m is 0.33 eV, as a mean over polarisations. The first transition at that point whose mean Kane energy is 1 eV or more lies 1.05 eV higher.", "Some polarisation reaches 1 per μm at 3.12 eV, and at 3.48 eV all of them do, a spread of 0.36 eV. The first polarisation lies at 35° from a and the last at 48° from c, 87° apart.", "Up to 10 eV, the mean ε₂, smoothed, has peaks of 2.2 at 3.8 eV, 10 at 4.3 eV, 2.6 at 5.0 eV and 2.4 at 7.6 eV.", "Sunlight (AM1.5G) offers 1.4 mA/cm² above the band gap of 3.09 eV, of which a film 500 nm thick on a mirror, with no reflection at its front, absorbs 1.2. With only the radiative loss of a perfect absorber with that gap, a film's efficiency would be 3.1%."]}, "run_times": {"this_property": ["HSE06 single point with band energies (50 atoms, 20 k-points, bands at 7 k-points): 1.8 min on 16 vCPUs (AMD EPYC).", "r²SCAN+rVV10 single point with independent-particle optics, 2 runs (50 atoms, 45 k-points): 36 s (1 k-point for the optics, 66 empty bands) and 6.5 min (124 empty bands) on 16 vCPUs (AMD EPYC).", "Together these used 2.4 vCPU-hours."]}}